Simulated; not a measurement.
{"formula": "BiSbS3", "space_group": "Pnma", "property": "pair of antisites", "of": {"defect": "Bi and Sb on each other's sites", "charge": 0}, "method": {"name": "r²SCAN+rVV10 supercell, relaxed in a fixed cell", "program": "dft", "known_error": "It wasn't checked against measurement; in our tests larger cells changed it by up to 0.52 eV, and may change it by more where the two atoms aren't neighbours or leave their sites."}, "notes": ["Two nearby atoms of unlike elements, from among Bi and Sb, were exchanged in a supercell of 60 atoms that repeats every 11.1 Å, and all atoms were relaxed in the fixed cell.", "Only the neutral defect was calculated, though in a crystal with a gap a charged one may cost less.", "The values leave out spin–orbit coupling.", "The remaining notes are on the crystal's structure and ground state.", "Without spin–orbit coupling, the gap in r²SCAN+rVV10 of a compound of Pb, Bi or Po can be far wider than the real one, as it is in PbTe and Bi₂Te₃.", "With spin–orbit coupling a gap in r²SCAN+rVV10 is usually too narrow, so it needn't be nearer the real one than the gap without."], "caution": "Some of these results are doubtful; see the notes after them.", "values": {"energy_to_exchange_two_nearby_atoms_eV": -0.03}, "structure": {"cell": {"a": 11.317, "b": 3.932, "c": 11.14}, "sites": [["Bi", "4c", 0.0083, 0.25, 0.1695], ["Sb", "4c", 0.3481, 0.25, 0.9595], ["S", "4c", 0.0501, 0.25, 0.624], ["S", "4c", 0.2069, 0.25, 0.3097], ["S", "4c", 0.3775, 0.25, 0.56]], "relaxed_in": "r²SCAN+rVV10", "starting_structure": "a calculated one from the Materials Project"}, "ground_state": {"method": "r²SCAN+rVV10", "program": "dft", "energy_above_hull_meV_per_atom": 2, "magnetic_order": "none"}, "notes_on_the_results": {"notes": ["The cheapest pair is Bi–Sb (4.51 Å), whose exchange takes −0.03 eV. Since that is below zero, the crystal is lower with some atoms exchanged than in this order.", "The mean distance to the atoms that were nearest to each site goes from 2.75 to 2.66 Å with Sb on Bi's site (4 S, which end at 2.51 to 3.01 Å) and from 2.59 to 2.73 Å with Bi on Sb's site (3 S, which end at 2.60 to 2.80 Å). Those atoms are each site's nearest before the swap, and needn't be so afterwards.", "The crystal's gap in r²SCAN+rVV10 is 1.34 eV, and the swap leaves no level deep in it, and no free electrons or holes.", "A learned potential (PET-OMat) gave DFT its first guesses, and found no other low minimum by pushing the atoms around this pair, leaving aside any in which it goes back. Also relaxed: Bi–Sb (4.50 Å), 0.01 eV higher; Bi–Sb (4.71 Å), 0.01 eV higher; Bi–Sb (4.12 Å), 0.01 eV higher."]}, "run_times": {"this_property": ["The learned potential PET-OMat, relaxations of a supercell with an antisite pair (60 atoms, 4 defect positions): 30 s on 16 vCPUs (AMD EPYC).", "r²SCAN+rVV10 relaxation in a fixed cell, 5 runs (60 atoms, 4 k-points): from 24 s (5 steps) to 32 s (6 steps) on 16 vCPUs (AMD EPYC), summing to 2.2 min.", "r²SCAN+rVV10 single point, 12 runs (60 atoms): from 18 s (4 k-points, spin-polarised) to 67 s (3×3×3 k-mesh) on 16 vCPUs (AMD EPYC), summing to 6.8 min.", "r²SCAN+rVV10 single point (20 atoms, 81 k-points): 21 s on 4 vCPUs (Intel Xeon 6975P-C).", "Together these used 2.6 vCPU-hours.", "Its runs, timed or not, include those on the perfect crystal."]}}